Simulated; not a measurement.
{"formula": "Cs4SmTb3Se8", "space_group": "R-3m", "property": "band gap", "method": {"name": "HSE06, without phonons or spin–orbit coupling", "program": "our DFT code", "known_error": "In our tests on six semiconductors with 4f electrons in the core, HSE06's gap was narrower than the measured one, mostly an edge of absorption, by 0.35 eV on average and by up to 0.6."}, "notes": ["Whether the gap is direct is left open, since the calculated cell is nearly 4 copies of a smaller one, whose bands it folds together.", "Real 4f levels can lie within the gap, and absorb light below it.", "The remaining notes are on the crystal's structure and ground state.", "Sm and Tb are calculated as trivalent, with their 4f electrons held in the core, so those moments and levels are left out. Their PAW files are pslibrary's, regenerated with an added f projector that was set by agreement with VASP.", "Sm's empty 4f level may really lie below the conduction band, and narrow the gap."], "structure": {"cell": {"a": 8.477, "c": 24.963}, "sites": [["Cs", "3a", 0, 0, 0], ["Cs", "9e", 0.5, 0, 0], ["Sm", "3b", 0, 0, 0.5], ["Tb", "9d", 0.5, 0, 0.5], ["Se", "6c", 0, 0, 0.229], ["Se", "18h", 0.1649, 0.8351, 0.1039]], "relaxed_in": "r²SCAN+rVV10", "starting_structure": "a calculated one from the Alexandria database"}, "values": {"band_gap_eV": 2.55, "gap_type": null, "least_direct_gap_eV": null}, "ground_state": {"method": "r²SCAN+rVV10", "program": "our DFT code", "energy_above_hull_meV_per_atom": 3, "band_gap_eV": 2.07, "magnetic_order_without_4f_moments": "none"}, "run_times": {"this_property": ["Our DFT code, HSE06 single point with band energies (16 atoms, 25 k-points, bands at 2 k-points): 4.6 min on 16 vCPUs (Intel Xeon)."]}}